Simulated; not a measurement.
{"formula": "Ra2NiNpO6", "space_group": "Fm-3m", "property": "relaxed structure and formation energy", "method": {"name": "r²SCAN+U (U = 2.4 eV on Ni)", "program": "dft", "known_error": "On oxides and halides with a U in our tests, it missed measured formation enthalpies by 0.03 eV per atom and volumes by 1% on average."}, "notes": ["DFT took every step of the relaxation. No distortion of lower symmetry was looked for, except any that an order of spins or orbitals brings, so the crystal may be unstable against one.", "The values with spin–orbit coupling rest on a further run, with no atom moved and the spins started along c. All the others leave it out. With Pa to Cm we haven't tested the coupling's effect on the formation energy against measurement, and it can differ much between functionals and between programs.", "The hull is built from a list of measured and predicted phases of these elements, in the same method. Most of those were relaxed by a learned potential and then loosely by DFT, which in a few left the potential's cell as it was.", "The energies of the metals with a U, and of O₂, F₂ and Cl₂, each have a shift that is fitted to measured formation enthalpies.", "The formation energy is relative to bcc Ra, Ni's fitted energy, α-Np and O₂'s fitted energy.", "Our list of phases has no other structure of this formula, so none was compared.", "Nearly all the compounds of Ra from which the hull is built are copies of like elements' compounds, so a missing competing phase is likelier than usual.", "A partly filled 5f shell has several states in r²SCAN, and a calculation can end in one that is up to 0.1 eV per atom above the lowest, with another gap and another ranking of the magnetic orders.", "The moments on neptunium are the spins alone, without the orbital moment, which opposes the spin and is usually as large or larger. The real moments on neptunium, and their order, may be quite different, or they may vanish.", "Radium and neptunium have no stable isotopes, so this crystal is radioactive.", "With spin–orbit coupling a gap in r²SCAN+U is usually too narrow, so it needn't be nearer the real one than the gap without.", "r²SCAN+U can choose the wrong magnetic order, or give one to a crystal that really has none."], "structure": {"cell": {"a": 8.422}, "sites": [["Ra", "8c", 0.25, 0.25, 0.25], ["Ni", "4a", 0, 0, 0], ["Np", "4b", 0.5, 0.5, 0.5], ["O", "24e", 0.2533, 0, 0]], "relaxed_in": "r²SCAN+U (U = 2.4 eV on Ni)", "before_relaxation": {"source": "a guess, made by putting other elements into another crystal's structure, with its cell estimated from like compounds, by learned potentials and a fit to DFT's volumes", "space_group": "Fm-3m", "cell": {"a": 8.413}, "sites": [["Ra", "8c", 0.25, 0.25, 0.25], ["Ni", "4a", 0, 0, 0], ["Np", "4b", 0.5, 0.5, 0.5], ["O", "24e", 0.2507, 0, 0]]}}, "values": {"formation_energy_eV_per_atom": -2.877, "energy_above_hull_meV_per_atom": 0, "band_gap_eV": 2.31, "gap_is_direct": false, "least_direct_gap_eV": 2.34, "density_g_per_cm3": 9.38, "volume_Å3_per_atom": 14.93, "magnetic_order": "ferromagnetic", "kind_of_order_is_decided_in_this_method": true, "net_moment_μB_per_formula_unit": 3.0, "formation_energy_with_spin_orbit_eV_per_atom": -2.903, "band_gap_with_spin_orbit_eV": 1.99, "dimensions_of_bonding": 3, "is_polar": false, "nearest_neighbours_Å": {"Np–O": 2.08, "Ni–O": 2.13, "Ra–O": 2.98}, "neighbours": {"Ra": "12 O at 2.98 Å [RaO₁₂ cuboctahedron]", "Ni": "6 O at 2.13 Å [NiO₆ octahedron]", "Np": "6 O at 2.08 Å [NpO₆ octahedron]", "O": "1 Np at 2.08 Å, 1 Ni at 2.13 Å and 4 Ra at 2.98 Å"}, "shortest_distances_of_other_pairs_Å": {"Ra–Ni": 3.65, "Ra–Np": 3.65}, "lowest_mixture_of_other_formulas": [{"formula": "Ra2NpO5", "space_group": "C2/c", "share_of_atoms": 0.8, "formation_energy_eV_per_atom": -3.247, "structure_is_by_analogy": true}, {"formula": "NiO", "space_group": "Fm-3m", "share_of_atoms": 0.2, "formation_energy_eV_per_atom": -1.234, "structure_is_from": "the Materials Project"}], "energy_above_that_mixture_meV_per_atom": -32}, "notes_on_the_results": {"notes": ["Through its 12 O, Ra shares faces with 6 Ra, 4 Ni and 4 Np, and corners with 12 Ra. Through its 6 O, Ni shares faces with 8 Ra, and corners with 6 Np. Through its 6 O, Np shares faces with 8 Ra, and corners with 6 Ni.", "The relaxed crystal is itself among the listed phases, one built by analogy with a form of Ba₂NiUO₆.", "Occupations of the d shells' natural orbitals, out of 1 for each spin, with U = 2.4 eV on Ni: Ni, majority 1.00 × 3, 0.99 × 2 and minority 0.99 × 3, 0.15 × 2.", "The band gap is indirect, from W to L. Both edges of the gap belong to the majority spin. The least direct gap within one spin lies at L. r²SCAN puts the filled 5f levels of neptunium too high and the empty ones too low, so the real gap may be much wider than r²SCAN's, as it was by 1.5 to 2 eV in our tests of three dioxides."]}, "run_times": {"relaxation_and_ground_state": ["r²SCAN+U single point, 12 runs: from 8 s (10 atoms, 4×4×4 k-mesh, light settings) to 64 s (40 atoms, 16 k-points, spin-polarised, light settings) on 4 vCPUs (Intel Xeon), summing to 5.4 min.", "r²SCAN+U single point, 5 runs (spin-polarised): from 19 s (20 atoms, 32 k-points, light settings) to 48 s (40 atoms, 16 k-points, light settings) on 16 vCPUs, summing to 2.2 min.", "r²SCAN+U relaxation (10 atoms, 4×4×4 k-mesh, spin-polarised, 5 steps): 39 s on 4 vCPUs (Intel Xeon).", "r²SCAN+U single point with band energies, 3 runs (10 atoms, spin-polarised): from 23 s (4×4×4 k-mesh, bands at 14 k-points) to 34 s (432 k-points, bands at 35 k-points) on 4 vCPUs (Intel Xeon), summing to 90 s.", "r²SCAN+U+SOC single point with band energies (10 atoms, 4×4×4 k-mesh, bands at 14 k-points): 2.3 min on 4 vCPUs (Intel Xeon).", "r²SCAN+U+SOC single point with band energies (10 atoms, 4×4×4 k-mesh, with a search for the band edges over many further k-points): 74 s on 16 vCPUs (Intel Xeon).", "Together these used 95 vCPU-minutes."]}}